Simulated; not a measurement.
{"formula": "Er2S3", "space_group": "P2_1/m", "property": "an insulator's quasiparticle gap, as photoemission measures it", "method": {"name": "G₀W₀, starting from the crystal as relaxed in r²SCAN", "program": "dft", "settings": {"start": "PBE"}, "as_run": ["G₀W₀ from PBE, by the DFT code, on the structure that r²SCAN relaxed in the DFT code, with the screening's full dependence on frequency and without spin–orbit coupling or phonons."], "by_quantity": ["band gap, least direct gap: G₀W₀ from PBE"], "in_general": "One step of many-body perturbation theory corrects a starting functional's band edges for screened exchange and correlation. Excitons, phonons and spin–orbit coupling, which usually lower absorption edges, are left out. Started from r²SCAN it averaged 0.1 eV above 24 simple solids' measured gaps, and started from HSE06 0.3, scattering by 0.2. From r²SCAN, shallow filled d levels left gaps too narrow, by 1.4 eV in CuCl and 0.5 in ZnO, probably partly because our basis is incomplete. The DFT code calculates the quasiparticle levels. Our own scripts extrapolate them in plane waves and k-points, interpolate the corrections onto the crystal's denser bands, and for heavy atoms may estimate spin–orbit coupling from its effect in r²SCAN.", "caveats": ["One step of GW depends on its start. From PBE it usually leaves gaps too narrow, most with shallow filled d levels, or where it more than doubles PBE's gap.", "Our PAW files hold the 4f electrons of Er in the core, as those of a trivalent ion, so its 4f moments and levels are left out unless a method treats that shell by name."]}, "notes": ["G₀W₀ from PBE, by the DFT code, on the structure that r²SCAN relaxed in the DFT code, with the screening's full dependence on frequency and without spin–orbit coupling or phonons.", "The 4f electrons of Er are held in the core, so this is the gap between the other bands, and any 4f level inside it is missed. There is no harder PAW file with that core, so every run has the usual one for Er."], "structure": {"cell": {"a": 10.077, "b": 3.975, "c": 17.489, "beta": 98.64}, "sites": [["Er", "2e", 0.0131, 0.25, 0.1006], ["Er", "2e", 0.3112, 0.25, 0.4797], ["Er", "2e", 0.3124, 0.25, 0.7793], ["Er", "2e", 0.3758, 0.25, 0.0701], ["Er", "2e", 0.6699, 0.25, 0.7183], ["Er", "2e", 0.9515, 0.25, 0.3852], ["S", "2e", 0.1328, 0.25, 0.969], ["S", "2e", 0.1815, 0.25, 0.3187], ["S", "2e", 0.2309, 0.25, 0.6273], ["S", "2e", 0.4477, 0.25, 0.9247], ["S", "2e", 0.4928, 0.25, 0.2322], ["S", "2e", 0.5485, 0.25, 0.5759], ["S", "2e", 0.7898, 0.25, 0.8681], ["S", "2e", 0.8624, 0.25, 0.2174], ["S", "2e", 0.8844, 0.25, 0.5323]], "relaxed_in": "r²SCAN", "starting_structure": "a measured one from the Crystallography Open Database"}, "values": {"band_gap_by_G₀W₀_from_PBE_in_eV": 2.68, "least_direct_gap_by_G₀W₀_from_PBE_in_eV": 2.68, "excess_of_the_least_direct_gap_over_the_band_gap_by_G₀W₀_from_PBE_in_eV": 0}, "notes_on_the_results": {"notes": ["Band gap by G₀W₀: 2.68 eV, direct, at Γ.", "In PBE, G₀W₀'s two edge states lie 1.45 eV apart. With bare exact exchange in place of PBE's exchange and correlation they would lie 8.3 eV apart, so screening takes back 5.6 eV. The quasiparticles' weights Z are 0.76 at the top and 0.80 at the bottom.", "Convergence: 10 k-points, with the screening and the empty bands cut off at 100 eV, give an unconverged 2.47 eV. Extrapolating the mesh, from 4 and 10 points, changes that by 0.00 eV. Extrapolating the basis, by runs with harder PAW files and cutoffs of up to 260 eV on a coarser mesh, and by a remainder that is fitted to higher cutoffs in small cells, changes it by +0.20 eV. The numerical error is about ±0.06 eV, mostly from the basis."], "on_the_method": {"caveats": ["The numerical error is about ±0.06 eV, mostly from the basis."], "uncertainty_of_the_calculation": {"band gap": "0.06 eV"}}}, "run_times": {"this_calculation": ["G₀W₀@PBE quasiparticle energies with their ground state, 3 runs (30 atoms): from 3.8 min (2 k-points, 1,812 bands, 105 eV screening cutoff) to 22 min (2 k-points, 3,453 bands, 165 eV screening cutoff) on 16 vCPUs, summing to 33 min.", "G₀W₀@PBE quasiparticle energies with their ground state, 2 runs (30 atoms): 9.3 min (10 k-points, 1,693 bands, 100 eV screening cutoff) and 83 min (2 k-points, 6,713 bands, 260 eV screening cutoff) on 60 vCPUs.", "G₀W₀@PBE quasiparticle energies with their ground state (30 atoms, 2 k-points, 1,693 bands, 100 eV screening cutoff): 6.3 min on 4 vCPUs (AMD EPYC).", "r²SCAN single point with band energies (30 atoms, 16 k-points, bands at 5 k-points): 7 s on 16 vCPUs (AMD EPYC).", "Together these used 101 vCPU-hours."]}}